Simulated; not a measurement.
{"series": "Zn on C's site in different crystals, at a charge of 0, as a scatterer of heat", "what_changes": "the host, in order of its own conductivity", "about": "These values are gathered from the members' own records, and the series may have further members that aren't given here. A pair of members is compared in the methods that have both. The methods disagree on it if two put it in opposite orders, each by more than any stated margin, and it's otherwise too close to tell if one is within that margin. Signs are counted likewise. A percentage is null where the mean size is within the margin. Agreement between methods doesn't show that they're right.", "quantities": [{"quantity": "the thermal resistivity that 1e20 defects per cm³ add at 300 K, in m K/kW", "methods_and_checks": ["Each value is from VASP's force constants in that method, our T-matrix for one defect, and phono3py's Boltzmann equation, with our own sum over the three lowest branches. HSE06 and PBEsol take part of their force constants from r²SCAN, so the three aren't independent. Scattering by free carriers is left out, and for dopants that give them the measured added resistivity is typically four times r²SCAN's. For other impurities r²SCAN's is typically off by a factor of 1.6, either way. Both missed our pass mark of 1.5. Defects nearly always lower the conductivity, so the tally of signs says little here."], "members": [{"member": "4H-SiC", "note": "It's at 2b (0.3333, 0.6667, 0.4381).", "r²SCAN": 6.17, "HSE06": 5.69, "PBEsol": 6.76}, {"member": "diamond", "note": "It's rough in every method, for a reason that its own record gives.", "r²SCAN": 2.73, "HSE06": 2.43, "PBEsol": 2.93}], "agreement": {"all methods": {"on_each_member's_sign": {"agree": 2, "disagree": 0}, "on_each_pair's_order": {"agree": 1, "disagree": 0}}, "HSE06 against r²SCAN": {"on_each_member's_sign": {"agree": 2, "disagree": 0}, "on_each_pair's_order": {"agree": 1, "disagree": 0}, "mean_difference": -0.39, "mean_absolute_difference_as_percent_of_the_mean_size": 8.8, "mean_absolute_difference_in_changes_between_members_as_percent_of_their_mean_size": 5.2}, "PBEsol against r²SCAN": {"on_each_member's_sign": {"agree": 2, "disagree": 0}, "on_each_pair's_order": {"agree": 1, "disagree": 0}, "mean_difference": 0.395, "mean_absolute_difference_as_percent_of_the_mean_size": 8.9, "mean_absolute_difference_in_changes_between_members_as_percent_of_their_mean_size": 11.3}}}, {"quantity": "the fall in the conductivity, as a mean over directions, at 300 K with 1e20 defects per cm³, in per cent", "methods_and_checks": ["Each value is from VASP's force constants in that method, our T-matrix for one defect, and phono3py's Boltzmann equation, with our own sum over the three lowest branches. HSE06 and PBEsol take part of their force constants from r²SCAN, so the three aren't independent. Scattering by free carriers is left out, and for dopants that give them the measured added resistivity is typically four times r²SCAN's. For other impurities r²SCAN's is typically off by a factor of 1.6, either way. Both missed our pass mark of 1.5. Defects nearly always lower the conductivity, so the tally of signs says little here."], "members": [{"member": "4H-SiC", "note": "It's at 2b (0.3333, 0.6667, 0.4381).", "r²SCAN": 71.8, "HSE06": 72.1, "PBEsol": 73.7}, {"member": "diamond", "note": "It's rough in every method, for a reason that its own record gives.", "r²SCAN": 86.0, "HSE06": 85.9, "PBEsol": 86.7}], "agreement": {"margin": 1.0, "all methods": {"on_each_member's_sign": {"agree": 2, "disagree": 0}, "on_each_pair's_order": {"agree": 1, "disagree": 0}}, "HSE06 against r²SCAN": {"on_each_member's_sign": {"agree": 2, "disagree": 0}, "on_each_pair's_order": {"agree": 1, "disagree": 0}, "mean_difference": 0.1, "mean_absolute_difference_as_percent_of_the_mean_size": 0.3, "mean_absolute_difference_in_changes_between_members_as_percent_of_their_mean_size": 2.8}, "PBEsol against r²SCAN": {"on_each_member's_sign": {"agree": 2, "disagree": 0}, "on_each_pair's_order": {"agree": 1, "disagree": 0}, "mean_difference": 1.3, "mean_absolute_difference_as_percent_of_the_mean_size": 1.6, "mean_absolute_difference_in_changes_between_members_as_percent_of_their_mean_size": 8.5}}}, {"quantity": "the guest's mean stiffness against being moved alone, as a change in per cent from that of the atom that it replaces", "methods_and_checks": ["Each value is from VASP's force constants in that method, our T-matrix for one defect, and phono3py's Boltzmann equation, with our own sum over the three lowest branches. HSE06 and PBEsol take part of their force constants from r²SCAN, so the three aren't independent. Scattering by free carriers is left out, and for dopants that give them the measured added resistivity is typically four times r²SCAN's. For other impurities r²SCAN's is typically off by a factor of 1.6, either way. Both missed our pass mark of 1.5."], "members": [{"member": "4H-SiC", "note": "It's at 2b (0.3333, 0.6667, 0.4381).", "r²SCAN": -28.0, "HSE06": -32.0, "PBEsol": -31.0}, {"member": "diamond", "note": "It's rough in every method, for a reason that its own record gives.", "r²SCAN": -36.0, "HSE06": -39.0, "PBEsol": -36.0}], "agreement": {"margin": 2.0, "all methods": {"on_each_member's_sign": {"agree": 2, "disagree": 0}, "on_each_pair's_order": {"agree": 1, "disagree": 0}}, "HSE06 against r²SCAN": {"on_each_member's_sign": {"agree": 2, "disagree": 0}, "on_each_pair's_order": {"agree": 1, "disagree": 0}, "mean_difference": -3.5, "mean_absolute_difference_as_percent_of_the_mean_size": 10.9, "mean_absolute_difference_in_changes_between_members_as_percent_of_their_mean_size": 12.5}, "PBEsol against r²SCAN": {"on_each_member's_sign": {"agree": 2, "disagree": 0}, "on_each_pair's_order": {"agree": 1, "disagree": 0}, "mean_difference": -1.5, "mean_absolute_difference_as_percent_of_the_mean_size": 4.7, "mean_absolute_difference_in_changes_between_members_as_percent_of_their_mean_size": 37.5}}}]}